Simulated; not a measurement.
{"formula": "BaMnSe3", "space_group": "P2_1/m", "property": "band gap", "method": {"name": "HSE06, without phonons or spin–orbit coupling", "program": "dft", "known_error": "In our tests HSE06 and r²SCAN disagreed on which magnets are half-metals, as on Co₂MnSi and Co₂FeSi, and we have no test of one spin's gap against measurement."}, "notes": ["HSE06 exaggerates a metal's splitting of the spins, and can make a half-metal of one that really has no such gap, or no moments.", "The calculation keeps the crystal's symmetry, so it could miss a gap that needs orbitals or charges to order, or atoms to pair.", "The remaining notes are on the crystal's structure and ground state.", "Without a U, r²SCAN+rVV10 can turn an insulating sulfide or selenide with moments into a metal, as r²SCAN did GaV₄S₈ in our tests, though most such metals had no gap in HSE06 either.", "r²SCAN+rVV10 can give a metal moments that are too large, or that the real one lacks, and can choose the wrong order."], "structure": {"cell": {"a": 5.998, "b": 6.618, "c": 6.511, "beta": 93.57}, "sites": [["Ba", "2e", 0.2239, 0.25, 0.3682], ["Mn", "2e", 0.5499, 0.25, 0.9159], ["Se", "2e", 0.7291, 0.25, 0.598], ["Se", "4f", 0.2489, 0.0038, 0.8787]], "relaxed_in": "r²SCAN+rVV10", "starting_structure": "a calculated one from the Alexandria database"}, "values": {"band_gap_eV": 0.0, "gap_of_one_spin_eV": 2.28}, "ground_state": {"method": "r²SCAN+rVV10", "program": "dft", "energy_above_hull_meV_per_atom": 81, "band_gap_eV": 0.0, "magnetic_order": "ferromagnetic"}, "notes_on_the_results": {"notes": ["The valence and conduction bands overlap, by at least 0.47 eV.", "It is a half-metal in HSE06: the minority spin has a gap of 2.28 eV, with the Fermi level about 0.3 eV above the gap's lower edge.", "In r²SCAN+rVV10 it is a half-metal too.", "The remaining notes are on the crystal's structure and ground state.", "Another structure of this formula, one from Alexandria in space group C2/m, lies 55 meV per atom below the crystal."]}, "run_times": {"this_property": ["HSE06 single point with band energies, 2 runs (10 atoms, 60 k-points, bands at 14 k-points, spin-polarised): 2.6 to 2.8 min each on 16 vCPUs (Intel Xeon).", "PBEsol+U single point, 2 runs (10 atoms, 12 k-points, spin-polarised): 9 to 16 s each on 4 vCPUs (Intel Xeon).", "PBEsol+U search for the lowest filling of the orbitals (10 atoms, 12 k-points, spin-polarised, light settings): 7 s on 4 vCPUs (Intel Xeon).", "Together these used 90 vCPU-minutes."]}}